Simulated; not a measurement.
{"formula": "C16H12FNO2S", "space_group": "P-1", "property": "Bader charges", "method": {"name": "r²SCAN+rVV10, with Bader's analysis of the density", "program": "our DFT code", "known_error": "In our tests on over 100 crystals, our DFT code's and VASP's mean charges of an element differed by 0.01 e in the median, and by about 0.3 e at most, in perchlorates, where our DFT code's match a calculation with all the electrons."}, "notes": ["Sites are numbered by element in the order of the structure's list, and are given only where an element's atoms differ by 0.05 e or more.", "A Bader charge is not an oxidation state: in a salt it's usually smaller, and in an alloy it also counts how the atoms share the space.", "Our own script averages the atoms' charges, and gives any maximum of the density on a bond between two like atoms of a non-metal or metalloid to those atoms.", "The remaining notes are on the crystal's structure and ground state.", "In a crystal of molecules, the gap in r²SCAN+rVV10 was typically 35 to 45% narrower than by G₀W₀ in our tests."], "structure": {"cell": {"a": 6.202, "b": 7.443, "c": 14.85, "alpha": 95.99, "beta": 100.02, "gamma": 105.55}, "sites": [["C", "2i", 0.0056, 0.3412, 0.186], ["C", "2i", 0.0188, 0.7701, 0.5724], ["C", "2i", 0.0134, 0.2087, 0.1023], ["C", "2i", 0.0823, 0.0432, 0.1145], ["C", "2i", 0.0736, 0.307, 0.2824], ["C", "2i", 0.0873, 0.7466, 0.6632], ["C", "2i", 0.1605, 0.2737, 0.631], ["C", "2i", 0.2128, 0.7847, 0.8748], ["C", "2i", 0.2119, 0.2583, 0.4672], ["C", "2i", 0.2333, 0.2588, 0.7231], ["C", "2i", 0.2848, 0.2375, 0.5645], ["C", "2i", 0.3042, 0.3356, 0.321], ["C", "2i", 0.372, 0.3111, 0.4117], ["C", "2i", 0.4326, 0.2089, 0.751], ["C", "2i", 0.444, 0.8301, 0.3145], ["C", "2i", 0.4825, 0.184, 0.5934], ["H", "2i", 0.0541, 0.4874, 0.1746], ["H", "2i", 0.0616, 0.2741, 0.044], ["H", "2i", 0.0092, 0.3191, 0.6111], ["H", "2i", 0.1475, 0.8167, 0.5323], ["H", "2i", 0.1355, 0.2872, 0.7739], ["H", "2i", 0.2679, 0.7715, 0.6919], ["H", "2i", 0.3136, 0.9052, 0.8502], ["H", "2i", 0.2912, 0.8729, 0.2936], ["H", "2i", 0.4321, 0.3828, 0.2805], ["H", "2i", 0.4214, 0.8491, 0.4571], ["H", "2i", 0.447, 0.6594, 0.5592], ["H", "2i", 0.4934, 0.2025, 0.8232], ["O", "2i", 0.2394, 0.5269, 0.9786], ["O", "2i", 0.4366, 0.1777, 0.9878], ["N", "2i", 0.1443, 0.9118, 0.1239], ["S", "2i", 0.3804, 0.6846, 0.9491], ["F", "2i", 0.4948, 0.6004, 0.8739]], "relaxed_in": "r²SCAN+rVV10", "starting_structure": "a measured one from the Crystallography Open Database"}, "values": {"mean_charges_e": {"C": 0.03, "H": 0.08, "O": -1.35, "N": -1.27, "S": 3.29, "F": -0.73}, "charges_of_unlike_sites_e": {"C1": 0.0, "C2": -0.03, "C3": 0.08, "C4": 0.97, "C5": -0.01, "C6": -0.03, "C7": -0.05, "C8": -0.2, "C9": -0.01, "C10": -0.04, "C11": -0.01, "C12": -0.03, "C13": -0.03, "C14": -0.05, "C15": -0.04, "C16": -0.05, "H1": 0.12, "H2": 0.18, "H3": 0.05, "H4": 0.04, "H5": 0.06, "H6": 0.05, "H7": 0.15, "H8": 0.07, "H9": 0.06, "H10": 0.03, "H11": 0.05, "H12": 0.08}, "mean_basin_volumes_Å3": {"C": 10.5, "H": 6.2, "O": 17.6, "N": 22.5, "S": 5.4, "F": 14.4}}, "ground_state": {"method": "r²SCAN+rVV10", "program": "our DFT code", "energy_above_hull_meV_per_atom": 281, "magnetic_order": "none"}, "notes_on_the_results": {"notes": ["The remaining notes are on the crystal's structure and ground state.", "Its volume ends 8% smaller than in the measured structure from which it began. The calculation leaves out thermal and zero-point expansion."]}, "run_times": {"this_property": ["Our DFT code, r²SCAN+rVV10 single point with Bader charges (66 atoms, 72 k-points): 78 s on 16 vCPUs (Intel Xeon)."]}}